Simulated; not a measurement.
{"formula": "La5Si3N", "space_group": "I4/mcm", "property": "relaxed structure and formation energy", "method": {"name": "r²SCAN", "program": "dft", "known_error": "On alloys and other crystals with few anions or none in our tests, it missed measured formation enthalpies by 0.05 eV per atom and volumes by 1.5% on average. Its competing phases and elements may have used one too. Put on one zero, their energies agreed within 0.13 meV per atom in nine of ten, but about one magnetic run in fifty ended in another state."}, "notes": ["A learned potential took the relaxation's first steps, and DFT finished it. No distortion of lower symmetry was looked for, except any that an order of spins or orbitals brings, so the crystal may be unstable against one.", "The hull is built from a list of measured and predicted phases of these elements, in the same method. Most of those were relaxed by a learned potential and then loosely by DFT, which in a few left the potential's cell as it was.", "The states at the Fermi level are averaged over about 0.1 eV.", "A label such as La1 counts that element's sites, in the structure's order.", "The formation energy is relative to double hcp La, diamond Si and N₂ molecules.", "Our list of phases has no other structure of this formula, so none was compared.", "r²SCAN can give a metal moments that are too large, or that the real one lacks, and can choose the wrong order."], "structure": {"cell": {"a": 8.077, "c": 14.627}, "sites": [["La", "4c", 0, 0, 0], ["La", "16l", 0.163, 0.663, 0.1506], ["Si", "4a", 0, 0, 0.25], ["Si", "8h", 0.389, 0.889, 0], ["N", "4b", 0, 0.5, 0.25]], "relaxed_in": "r²SCAN", "before_relaxation": {"source": "a calculated one from the Alexandria database", "space_group": "I4/mcm", "cell": {"a": 8.071, "c": 14.494}, "sites": [["La", "4c", 0, 0, 0], ["La", "16l", 0.1634, 0.6634, 0.1504], ["Si", "4a", 0, 0, 0.25], ["Si", "8h", 0.386, 0.886, 0], ["N", "4b", 0, 0.5, 0.25]]}}, "values": {"formation_energy_eV_per_atom": -0.913, "energy_above_hull_meV_per_atom": 20, "cohesive_energy_eV_per_atom": 5.19, "band_gap_eV": 0.0, "states_at_fermi_level_per_eV_per_atom": 0.62, "unenhanced_sommerfeld_coefficient_mJ_per_K2_per_mol_of_atoms": 1.45, "density_g_per_cm3": 5.52, "volume_Å3_per_atom": 26.5, "magnetic_order": "ferromagnetic", "kind_of_order_is_decided_in_this_method": true, "net_moment_μB_per_formula_unit": 1.75, "dimensions_of_bonding": 3, "is_polar": false, "nearest_neighbours_Å": {"La–N": 2.36, "Si–Si": 2.53, "La–Si": 3.15}, "neighbours": {"La1": "6 Si (4 at 3.27 and 2 at 3.66 Å) and 8 La at 3.74 Å", "La2": "1 N at 2.36 Å, 5 Si (2 at 3.15, 2 at 3.36 and 1 at 3.39 Å) and 6 La at 3.52 to 3.92 Å", "Si1": "10 La (8 at 3.36 and 2 at 3.66 Å)", "Si2": "1 Si at 2.53 Å and 8 La (4 at 3.15, 2 at 3.27 and 2 at 3.39 Å)", "N": "4 La at 2.36 Å [NLa₄ tetrahedron, angles 104 to 112°]"}, "lowest_mixture_of_other_formulas": [{"formula": "La4Si3", "space_group": "I-43d", "share_of_atoms": 0.778, "formation_energy_eV_per_atom": -0.762, "structure_is_by_analogy": true}, {"formula": "LaN", "space_group": "I4mm", "share_of_atoms": 0.222, "formation_energy_eV_per_atom": -1.531, "structure_is_from": "our own calculations"}], "energy_above_that_mixture_meV_per_atom": 20}, "notes_on_the_results": {"notes": ["The LaN in the mixture lies 12 meV per atom below a measured form, which is in space group Fm-3m (COD 1537959).", "The relaxed crystal is itself among the listed phases, one from Alexandria."]}, "run_times": {"relaxation_and_ground_state": ["The learned potential PET-MAD, first guess at the structure, which DFT may not use (18 atoms): 9 s on 4 vCPUs (Intel Xeon).", "r²SCAN single point, 11 runs: from 9 s (18 atoms, 75 k-points, light settings) to 2.7 min (18 atoms, 128 k-points, spin-polarised, light settings) on 4 vCPUs, summing to 12 min.", "r²SCAN single point (36 atoms, 64 k-points, spin-polarised, light settings): 98 s on 16 vCPUs (AMD EPYC).", "r²SCAN single point, 3 runs (spin-polarised): from 4 s (36 atoms, 54 k-points, light settings) to 6 s (72 atoms, 50 k-points) on one H100 GPU, summing to 14 s.", "r²SCAN relaxation (18 atoms, 5×5×5 k-mesh, spin-polarised, 6 steps): 3.0 min on 4 vCPUs (Intel Xeon Platinum 8488C).", "r²SCAN relaxation, 2 runs (spin-polarised): 97 s (36 atoms, 75 k-points, 4 steps) and 17 min (72 atoms, 32 k-points, 6 steps) on 16 vCPUs (AMD EPYC).", "r²SCAN single point (18 atoms, 75 k-points, spin-polarised, light settings): 73 s on 4 vCPUs (Intel Xeon 6975P-C).", "r²SCAN single point with band energies (18 atoms, 200 k-points, bands at 61 k-points, spin-polarised): 3.0 min on 4 vCPUs (AMD EPYC).", "Together these used 6.7 vCPU-hours and 14 s of an H100."]}}